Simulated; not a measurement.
{"formula": "Hf2MoO6", "space_group": "P-1", "property": "orbital make-up of the electronic states", "method": {"name": "r²SCAN+U (U = 2.7 eV on Mo), with Löwdin's projections of the states", "program": "our DFT code", "known_error": "In our tests on eleven compounds of Cr to Ni, VASP's U, which acts on other orbitals than our DFT code's, gave the d states 1 to 9 points more of the valence edge, in one made the lowest empty state another band's, and moved the d states' centre up by up to 0.4 eV and the anion's p down by up to 0.6 in the five where those were compared, while another choice of orbitals often changes a share by 10 to 60% of itself."}, "notes": ["Our DFT code projects the states on free atoms' orbitals, made orthogonal by Löwdin's method, and our own script averages over energy, so counts and shares are approximate.", "A shell's centre is the mean energy of the middle 80% of its filled states, over all its element's atoms, and its marks are the means around their 10% and 90% points. Its count includes its share of the bonds, so a formally empty shell has one too.", "What a shell has below the lowest energy that is counted, as in the 2s bands of N, O and F, is left out, so its count can be short.", "Energies are from the valence-band top, and states are counted down to −12 eV. A shell may have gaps between its marks, so its centre is a mean and needn't be a level. Weight in a distant band can pull a mark far out, and the centre too.", "The U lowers the filled states of the shell that it acts on and raises the empty ones, so these figures depend on its size.", "The shares of the highest filled and the lowest empty state are means over any states that are degenerate with them. Those within 0.3 eV can differ, since a flatter band nearby can outweigh that state.", "The rest of the states lies in shells that aren't named, such as most elements' outer s, or in no orbital, as between the atoms. Most metals' empty p shells aren't projected on, so their neighbours' counts and shares take in part of that weight.", "These states are calculated without spin–orbit coupling, which would split Hf 5d.", "The remaining notes are on the crystal's structure and ground state.", "The gap in r²SCAN+U may be too narrow, but a U on Mo or W can also open a gap in a crystal that is really a metal.", "r²SCAN+U can choose the wrong magnetic order, or give one to a crystal that really has none."], "caution": "The crystal's structure or ground state is in some doubt; see the notes after the results.", "values": {"filled_shells": {"Hf 5d": {"electrons_per_atom": 1.7, "centre_eV": -4.88, "lower_mark_eV": -6.4, "upper_mark_eV": -2.7}, "Mo 4d": {"electrons_per_atom": 3.7, "centre_eV": -3.6, "lower_mark_eV": -6.4, "upper_mark_eV": -0.4}, "O 2p": {"electrons_per_atom": 4.9, "centre_eV": -3.85, "lower_mark_eV": -6.0, "upper_mark_eV": -1.9}}, "shares_within_0.3_eV_of_the_valence_band_top_percent": {"Mo 4d": 47, "O 2p": 45, "Hf 5d": 5, "the rest": 3}, "shares_within_0.3_eV_of_the_conduction_band_bottom_percent": {"Mo 4d": 66, "O 2p": 23, "Hf 5d": 7, "the rest": 3}, "shares_of_the_highest_filled_state_percent": {"O 2p": 51, "Mo 4d": 43, "Hf 5d": 4, "the rest": 2}, "shares_of_the_lowest_empty_state_percent": {"Mo 4d": 70, "O 2p": 19, "Hf 5d": 8, "the rest": 4}, "other_spins_edge_below_the_valence_band_top_eV": 1.42, "other_spins_edge_above_the_conduction_band_bottom_eV": 0.76, "top_and_bottom_have_opposite_spins": false}, "structure": {"cell": {"a": 3.314, "b": 4.043, "c": 7.915, "alpha": 75.58, "beta": 78.78, "gamma": 89.8}, "sites": [["Hf", "2i", 0.3222, 0.328, 0.3442], ["Mo", "1a", 0, 0, 0], ["O", "2i", 0.1175, 0.7941, 0.7888], ["O", "2i", 0.266, 0.7556, 0.4641], ["O", "2i", 0.4236, 0.7302, 0.1182]], "relaxed_in": "r²SCAN+U (U = 2.7 eV on Mo)", "starting_structure": "a calculated one from the Alexandria database"}, "ground_state": {"method": "r²SCAN+U", "program": "our DFT code", "energy_above_hull_meV_per_atom": 76, "magnetic_order": "ferromagnetic", "kind_of_order_is_decided_in_this_method": false}, "notes_on_the_results": {"notes": ["The remaining notes are on the crystal's structure and ground state.", "The magnetic order is undecided, since the lowest states are too close to rank with confidence.", "The gap depends on the order: in r²SCAN+U and on the same k-points, another state, with opposed spins and no net moment, has a gap that is 0.16 eV wider.", "The electrons with a U may settle in several states, and this is the lowest that a search found in this cell.", "A U works against bonds between atoms of Mo or W, and favours moments in their place: in our tests with r²SCAN, it removed the pairs of MoO₂'s measured structure, and took the real La₂Mo₂O₇ from 9 to 67 meV per atom above the hull. Here such atoms have moments and lie near enough to bond, so those moments, the structure and any gap may be false, and the crystal may seem more stable than it is."]}, "run_times": {"this_property": ["Our DFT code, r²SCAN+U single point with density of states (9 atoms, 224 k-points, 1,904-point k-mesh for the density of states, spin-polarised): 41 s on 16 vCPUs (AMD EPYC)."]}}